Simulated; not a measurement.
{"step": "cyclo[CCCH2CH2CHCHCH2CH2]* → cyclo[CCCH2CH2CCHCH2CH2]* + H*", "face": "Ir(100)", "about": "Part of a network of reactions for the thermal atomic layer deposition of Ir on itself. The slab was cut from the crystal at rev-vdW-DF2's lattice (a = 3.859 Å), and is 7.7 Å thick, with its lowest 60% of atoms held. In rev-vdW-DF2 its surface energy is 22% above that of the lowest face that was tried, (111). In rev-vdW-DF2's tests of this slab with Cl, CO and an adatom, a finer k-mesh than the energies' moved an energy of adsorption by up to 0.009 eV (0.5%), a wider cell (where the site was the same) by 0.02 eV (0.9%), and more held layers by 0.06 eV (3.3%), where the percentages are of those energies' mean size. This face is as it was cut. A real clean Ir(100) takes on a denser, nearly hexagonal top layer, which many adsorbates undo, and which wasn't calculated.", "method": "Plane-wave PAW DFT in our DFT code. rev-vdW-DF2 made the structures and vibrations, from starts that learned potentials proposed, and r²SCAN+rVV10, optB88-vdW and RPBE are single points on those structures. optB88-vdW is close kin to rev-vdW-DF2, so their agreement shows little, and RPBE has no dispersion, so it binds large fragments too weakly. A star marks what is adsorbed. Each fragment is alone in its cell on a clean face, where a film that grows is crowded and rough. Energies are electronic, with no zero-point energy unless they say so. The slab is Ir80, with its lowest 48 atoms held, in a cell of 1.19 nm² by 25 Å, with a dipole correction. Its k-mesh is 2×2 shifted for structures and 3×3 shifted for energies, which are extrapolated from a Gaussian smearing of 0.2 eV. Each energy had a search for lower electronic states. rev-vdW-DF2's also tested for a magnet, and the other methods have spin only where it found one. Wavenumbers are with the slab held still, so by the reduced mass the stretch of a bond to one of its atoms is too low, by up to about half where that atom is much the lighter. Reactants and products are each at their lowest found, and apart, from runs that aren't among those timed here. Atoms count as bonded within 1.22 times the sum of their covalent radii plus 0.1 Å, and hollows of different stacking aren't told apart.", "search": "The learned potential PET-MAD began 18 scans and 40 guesses with the bonds half made, and refined the lowest, which it also tried at 24 other places. Another learned potential climbed from 32 copies of the lowest tops. DFT tried 4 of the lowest paths, and a lower one may exist. Moves between sites and conformers are taken to be faster than the step. One calculator jumped between all these structures, which is the likely cause of any warning on its trajectory's energy.", "known_errors": ["Against 15 barriers of small molecules on Ru, Rh, Ir and NiAl, derived from measurements (three are those of functionals that match molecular beams, one of them RPBE), the mean absolute error was 0.41 eV (46% of the mean size) in rev-vdW-DF2, 0.50 (55%) in r²SCAN+rVV10, 0.35 (39%) in optB88-vdW and 0.16 (18%) in RPBE. On average rev-vdW-DF2 put the 7 from the gas 0.56 eV (77%) too low, the 5 splittings on the surface 0.29 eV (31%) too low and the 3 recombinations 0.28 eV (22%) too high. In rev-vdW-DF2, 29 differences between them of over 0.2 eV (0.87 on average) were 58% off, and 86% had the right sign. So rev-vdW-DF2 missed our pass mark (0.2 eV and 25%, with differences under 50% off and 85% right in sign). RPBE met it. Trends between faces are barely tested. No measured case had a halogen, a precursor or a large ligand, or was on Mo or a silicide.", "A random 162 steps were searched again on PET-MAD alone, about three times as hard and from another seed. In rev-vdW-DF2 its top was over 0.1 eV lower (about 14% of a typical barrier) in 24, and that much higher in 11. Only 10 of the lower ones were converged saddles that lead to the products, and those were at most 0.5 eV lower.", "As a test of the program alone, VASP made r²SCAN+rVV10 single points on the same structures for 1099 steps of smaller fragments without spin. Its barriers differed from our DFT code's by a mean 0.004 eV (0.6% of their mean size), and by at most 0.03."], "outcome": "The top is a saddle that was converged on DFT's forces, with a negative curvature along its mode. DFT relaxations from its two sides gave the structures before and after it. Those could stop at 0.05 eV/Å, so either may be a shelf and no true minimum.", "top_above_the_reactants_eV": {"rev-vdW-DF2": 0.19, "r²SCAN+rVV10": 0.16, "optB88-vdW": 0.26, "RPBE": 0.26, "range": "0.10 eV, 46% of their mean size (0.10 eV without RPBE)"}, "reaction_energy_eV": {"rev-vdW-DF2": -0.44, "r²SCAN+rVV10": -0.63, "optB88-vdW": -0.42, "RPBE": -0.45, "range": "0.21 eV, 43% of their mean size (0.21 eV without RPBE)", "signs": "agree"}, "rates": {"about": "By transition-state theory, at kT/h over the highest in free energy of the top and the two sides, with no tunnelling, diffusion or count of equivalent paths. Where two fragments meet, a constant is per site, and is to be multiplied by both coverages. The adsorbate's atoms vibrate harmonically on a rigid slab, with imaginary modes and those under 50 cm⁻¹ raised to that, which understates the entropy of what is loosely bound.", "°C": [200, 300, 400], "forward": {"rev-vdW-DF2_zero_point_change_to_the_top_eV": -0.12, "rev-vdW-DF2_prefactor_over_the_top_at_300_°C_per_s": "5.9e+12", "log10_rate_constant_per_s": {"rev-vdW-DF2": [11.9, 12.1, 12.3], "r²SCAN+rVV10": [12.3, 12.4, 12.5], "optB88-vdW": [11.2, 11.6, 11.8], "RPBE": [11.2, 11.5, 11.8], "range": [1.1, 0.9, 0.7], "range_without_RPBE": [1.1, 0.8, 0.7]}}, "backward": {"rev-vdW-DF2_zero_point_change_to_the_top_eV": -0.03, "rev-vdW-DF2_prefactor_over_the_top_at_300_°C_per_s": "4.6e+12", "log10_rate_constant_per_s": {"rev-vdW-DF2": [6.2, 7.4, 8.2], "r²SCAN+rVV10": [4.5, 6.0, 7.0], "optB88-vdW": [5.8, 7.0, 7.9], "RPBE": [5.4, 6.7, 7.6], "range": [1.7, 1.4, 1.2], "range_without_RPBE": [1.7, 1.4, 1.2]}}}, "in_rev-vdW-DF2": {"apart": {"cyclo[CCCH2CH2CHCHCH2CH2]*": "C to 2 Ir (×2); C to 1 Ir (×2)", "cyclo[CCCH2CH2CCHCH2CH2]*": "C to 2 Ir (×3); C to 1 Ir", "H*": "H to 2 Ir"}, "along_the_path": {"before": {"eV_against_the_top_on_the_structures_mesh": -0.19, "parting_C9–H10_Å": 1.16, "bonded": "C to 2 Ir (×2); C to 1 Ir (×2); H to 1 Ir"}, "top": {"eV_against_the_top_on_the_structures_mesh": 0.0, "parting_C9–H10_Å": 1.53, "bonded": "C to 2 Ir (×4); H to 1 Ir (×2)"}, "after": {"eV_against_the_top_on_the_structures_mesh": -0.65, "parting_C9–H10_Å": 2.93, "bonded": "C to 2 Ir (×4); H to 2 Ir; H to 1 Ir"}}, "at_the_top": {"bonds_to_the_slab_Å": {"C1–Ir(s)": [2.08, 2.15], "C2–Ir(s)": [2.09, 2.13], "C9–Ir(s)": [2.11, 2.24], "H10–Ir(s)": [1.66], "C11–Ir(s)": [2.17, 2.45], "H12–Ir(s)": [1.9]}, "own_bonds_Å": {"C1–C2": 1.47, "C2–C3": 1.52, "C3–C6": 1.58, "C6–C9": 1.53, "C9–C11": 1.52, "C11–H12": 1.18, "C11–C13": 1.54, "C1–C16": 1.51, "C13–C16": 1.57}, "bader_charge_e": -0.51, "bader_charges_e": {"C1": -0.22, "C2": -0.22, "C3": 0.04, "C6": 0.04, "C9": -0.19, "C11": -0.16, "C13": 0.04, "C16": 0.04}, "work_function_eV": {"clean": 5.81, "with_it": 4.7}, "d_band_centre_of_the_bonded_atoms_when_clean_eV": -2.02, "largest_move_of_a_slab_atom_Å": 0.16, "wavenumbers_cm-1": "760i 133 163 190 214 286 302 303 357 370 383 465 548 567 583 625 640 718 746 796 805 833 866 917 961 968 1005 1018 1048 1059 1130 1146 1172 1194 1206 1222 1245 1268 1272 1318 1403 1416 1429 1445 1912 2096 2921 2929 2937 2945 2985 2989 3002 3005", "structure_Å": "C1 0.00 0.00 1.57; C2 -1.47 -0.03 1.57; C3 -2.23 -0.48 2.81; H4 -1.75 -0.09 3.73; H5 -3.25 -0.08 2.77; C6 -2.30 -2.06 2.84; H7 -1.94 -2.44 3.81; H8 -3.35 -2.36 2.73; C9 -1.50 -2.63 1.67; H10 -1.95 -4.09 1.81; C11 0.01 -2.62 1.78; H12 0.40 -3.73 1.86; C13 0.69 -1.93 2.99; H14 0.17 -2.21 3.93; H15 1.71 -2.32 3.06; C16 0.76 -0.37 2.82; H17 0.34 0.14 3.71; H18 1.81 -0.06 2.73; Ir(s) 0.65 -1.43 0.09; Ir(s) 0.66 1.30 0.07; Ir(s) -2.06 -1.41 0.05; Ir(s) -2.09 1.30 0.07; Ir(s) -2.11 -4.16 0.15; Ir(s) 0.72 -4.19 0.05"}}, "run_times": ["a search for a fragment's poses with the learned potential PET-MAD (98 atoms): 687 s on 16 vCPUs (AMD EPYC).", "a search for a step's saddles with the learned potential PET-MAD (98 atoms): 800 s on 16 vCPUs (Intel Xeon).", "rev-vdW-DF2 search for a saddle and its ends in our DFT code, with the learned potential PET-MAD choosing the steps, 2 runs (98 atoms): 761 to 2,017 s each on 16 vCPUs (AMD EPYC, Intel Xeon).", "rev-vdW-DF2 relaxation of a slab in our DFT code (80 atoms): 58 s on 16 vCPUs (Intel Xeon).", "rev-vdW-DF2 single point on a slab in our DFT code, with a search for lower electronic states, 3 runs (80 to 98 atoms): 29 to 686 s each on 16 vCPUs (AMD EPYC, Intel Xeon).", "r²SCAN+rVV10 single point on a slab in our DFT code, with a search for lower electronic states, 2 runs (80 to 98 atoms): 193 to 401 s each on 16 vCPUs (AMD EPYC, Intel Xeon).", "optB88-vdW single point on a slab in our DFT code, with a search for lower electronic states, 2 runs (80 to 98 atoms): 49 to 237 s each on 16 vCPUs (AMD EPYC, Intel Xeon).", "RPBE single point on a slab in our DFT code, with a search for lower electronic states, 2 runs (80 to 98 atoms): 56 to 97 s each on 16 vCPUs (AMD EPYC, Intel Xeon).", "searches for saddles and their ends with a learned potential, and not DFT (98 atoms): 19 s on one shared H100.", "rev-vdW-DF2 force constants of an adsorbate by finite differences in our DFT code, 3 runs (98 atoms): 805 to 2,129 s each on 16 vCPUs (AMD EPYC, Intel Xeon)."]}